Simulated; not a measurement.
{"formula": "CrTiN", "space_group": "P4/nmm", "property": "electric field gradients and quadrupole couplings", "method": {"name": "r²SCAN", "program": "dft", "known_error": "In our tests on 74 crystals, none a known magnet or with a U, 83 quadrupole couplings lay typically 10% from the measured ones, but small ones can be far off, and in four salts with nearly degenerate d orbitals Fe's Mössbauer splittings were mostly 1.6 to 3 times too large."}, "notes": ["The gradients are for atoms at rest. Vzz is the tensor's principal value of largest size. A coupling is the size of eQVzz/h, for the isotope's tabulated quadrupole moment Q (Stone, IAEA, INDC(NDS)-0833, 2021).", "The gradients are those of the magnetic state, whose order, uneven filling of the orbitals or slight distortion can give a site a gradient or an asymmetry that the structure's symmetry forbids. Where it makes a site's atoms differ, the largest is given. An NQR line leaves out the hyperfine field of that order, which would split it.", "The remaining notes are on the crystal's structure and ground state.", "r²SCAN can give a metal moments that are too large, or that the real one lacks, and can choose the wrong order.", "r²SCAN puts the magnetic metals Cr, Fe and Co too low in energy beside many of their compounds, so this crystal's energy above the hull may be too high."], "caution": "Some of these results are doubtful; see the notes after them.", "values": {"sites": {"Cr": {"Vzz_1e21_V_per_m2": -2.83, "asymmetry": 0.0, "isotope": "53Cr", "quadrupole_coupling_size_MHz": 10.3, "highest_NQR_line_MHz": 5.13}, "Ti": {"Vzz_1e21_V_per_m2": 0.65, "asymmetry": 0.0, "isotope": "49Ti", "quadrupole_coupling_size_MHz": 3.89, "highest_NQR_line_MHz": 0.834}, "N": {"Vzz_1e21_V_per_m2": 0.13, "asymmetry": 0.0, "Vzz_axis": "along c (along its bonds to Cr and Ti)", "isotope": "14N", "quadrupole_coupling_size_MHz": 0.066, "highest_NQR_line_MHz": 0.049}}}, "structure": {"origin_choice": 2, "cell": {"a": 2.991, "c": 7.201}, "sites": [["Cr", "2c", 0.25, 0.25, 0.0856], ["Ti", "2c", 0.25, 0.25, 0.6436], ["N", "2c", 0.25, 0.25, 0.3581]], "relaxed_in": "r²SCAN", "starting_structure": "a calculated one from the Alexandria database"}, "ground_state": {"method": "r²SCAN", "program": "dft", "energy_above_hull_meV_per_atom": 58, "magnetic_order": "antiferromagnetic"}, "notes_on_the_results": {"notes": ["At N, a coarser mesh of k-points changes the gradient by 27%.", "By Löwdin's projections, N's p orbital along the axis of Vzz holds 1.42 electrons, and the two across it 1.43 each on average. These counts move charge from anions to cations, so they compare only between sites with like neighbours, and to about 0.03 electron. In our tests an imbalance of under 0.2 electron followed the gradient poorly.", "At Cr and Ti, a coarser mesh of k-points may change the gradient by up to a quarter, or by 0.04 × 10²¹ V/m² where it is small."]}, "run_times": {"this_property": ["r²SCAN single point with electric field gradients, 2 runs (12 atoms, spin-polarised): 28 s (676 k-points) and 49 s (1,350 k-points) on 16 vCPUs (AMD EPYC).", "r²SCAN single point (12 atoms, 676 k-points, spin-polarised): 34 s on 16 vCPUs (AMD EPYC).", "Together these used 30 vCPU-minutes."]}}